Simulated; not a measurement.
{"property": "core-level binding energies and their shifts (XPS)", "surface": "α-cristobalite SiO₂(101) with 4.9 single silanols per nm²", "species": "What this step leaves on the surface.", "step": "Hydrogen abstraction by a radical, on α-cristobalite SiO₂(101) with 4.9 single silanols per nm²: first SiH₂(NEt₂)₂ binds at O–H and loses NEt₂ as HNEt₂; and in this step the radical H takes a hydrogen from the grafted group's central atom", "equation": "O–SiH₂(NEt₂)* + H → O–SiH(NEt₂)* + H₂", "notation": "A star marks what is bound to the surface. The atoms before a grafted atom count the surface's hydrogens that its ligands have taken, and it may be bonded to more. NEt₂ is diethylamido.", "molecules": ["SiH₂(NEt₂)₂, bis(diethylamino)silane (BDEAS)", "H, hydrogen atom", "H₂, hydrogen"], "structure_from": "r²SCAN+rVV10 in our DFT code relaxed it, after a search with a learned potential. In that functional the step's energy is -0.62 eV, where a negative one is downhill. That doesn't show that the step occurs, and the product may have lower forms.", "series": ["Core levels after a step on several surfaces: first SiH₂(NEt₂)₂ binds at X–H and loses NEt₂ as HNEt₂; and in this step the radical H takes a hydrogen from the grafted group's central atom, changing the surface", "Core levels after a step on α-cristobalite SiO₂(101) with 4.9 single silanols per nm²: first SiH₂(NEt₂)₂ binds at O–H and loses NEt₂ as HNEt₂; and in this step the radical R takes a hydrogen from the grafted group's central atom, changing the radical R"], "slab": "The slab was cut from the bulk crystal, with two sheets of tetrahedra. Its lowest layers are held at the bulk's places, and their cut bonds are capped with H. Its top was annealed with the learned potential PET-MAD-S 1.6, and r²SCAN+rVV10 then chose among several forms. Here its cell has 64 O, 33 Si, 26 H, 4 C and N in all, on 1.63 nm², which makes 0.61 of the added species per nm².", "definition": "A binding energy is the energy that takes one electron out of that atom's core shell, with the other electrons relaxed and the nuclei held, as in the main line of an X-ray photoelectron spectrum (XPS). It counts from the clean face's vacuum level, with the substrate's own lines held where they are on the clean face, as spectra are aligned in practice. A measured spectrum counts from the sample's Fermi level, and so lies several eV lower, so it's the distances between the lines here, the substrate's included, that compare with one. A shift is this line less the other, so that a positive one is a higher binding energy. Its initial-state part is the change in the depth of the shell's Kohn–Sham level without a hole, and its final-state part is the rest, which is negative where the hole is better screened. Satellites, multiplets and vibrations are left out.", "method": "Plane-wave PAW DFT in VASP 6.6.1, in r²SCAN, HSE06 and PBEsol, all on that one structure, with a cutoff of 450 eV, real-space projectors, Gaussian smearing of 0.05 eV, the Γ point, and the Coulomb kernel cut off across the vacuum. The PAW files are O, Si_GW, H, C and N_GW. Each energy is the difference of two self-consistent total energies, with and without the hole (ΔSCF). The hole is spherical and has no spin, and the rest of the core is frozen. The runs are spin-polarised, with the total moment held at 1 μB. The electron leaves the slab. Our own classical correction turns the thin slab, with a hole in every cell, into a thick solid with one hole. It treats the hole as a charge in a layered dielectric (after Komsa and Pasquarello, Phys. Rev. Lett. 110, 095505, 2013), whose permittivity is the slab's own answer to a field in r²SCAN. With a hole the bands' fillings are held, with few or no empty bands, so VASP's warnings of too few bands and of their order are expected. The energy is minimised until a step gains under 3 meV, or for at most 21 steps (twice, if those still gain over 30), in PBEsol from the ground state's orbitals, and then in each other functional from the last one's. That aims at the state which grows out of the ground state, though where the hole pulls an empty level down, electrons can drift into it. Charges are Bader's, from critic2, and count the hole's own. They're only a rough guide to a shift, since a hole makes its atom's basin swell, and the border between two atoms of one element moves easily. So a species' gain of Bader electrons overstates what the hole draws from the slab, most of all where its atom is bonded to the surface. A bond here is a distance within about 0.4 Å of the sum of two covalent radii. For H that is 0.3 Å, so a line's fragment may be named without an H that bridges to the surface.", "scale": "The calculation gives only differences, so each functional is made to match one measured line of each element, which no shift depends on: Si 2p3/2 at 107.1 eV in SiH4 gas (our estimate from the 107.3 eV that Ozaki et al., 2016 give for Si 2p, which we take for the doublet's centre); N 1s at 405.52 eV in NH3 gas (as given by Jana and Herbert, 2023); C 1s at 290.84 eV in CH4 gas (as given by Wang and Chong, 2025); O 1s at 539.9 eV in H2O gas (as given by Ozaki et al., 2016).", "known_errors": "Our lab check was on OH, water and small molecules on oxides, half of them on TiO₂. r²SCAN missed 14 measured shifts between two lines of one element in one sample by 0.30 eV on average, or 11% of their mean size (HSE06 by 0.31 eV and PBEsol by 0.29 eV), and by 1.1 at most, and had the right sign in 14 of the 14 of 0.2 eV or more. It missed 4 distances between lines of unlike elements by 0.34 eV on average, or 0.16% (HSE06 by 0.26 eV and PBEsol by 0.53 eV), and by 0.5 at most. That met our own marks. It had no case like this one, with such a species on this sort of substrate, so these values' errors may be larger. On the molecules by which we chose the PAW files, r²SCAN's shifts differed on average from those of all-electron PySCF, whose whole core relaxes, by 0.18 eV for Si (7%; 6 molecules; 0.11 eV in the final-state part alone), 0.04 eV for N (1%; 8 molecules; 0.02 eV in the final-state part alone), 0.05 eV for C (1%; 10 molecules; 0.03 eV in the final-state part alone) and 0.03 eV for O (2%; 8 molecules; 0.05 eV in the final-state part alone). In tests on a few insulators and semiconductors, a line moved by 0.03 eV on average and 0.16 at most with the holes twice as far apart, at the same coverage (21 holes, in PBEsol); by 0.03 eV on average and 0.10 at most with a thicker slab (9 holes, in PBEsol); by 0.01 eV on average and 0.08 at most with a finer k-mesh (15 holes, in PBEsol); by 0.03 eV on average and 0.13 at most with a cutoff of 600 eV and exact projectors (9 holes, in r²SCAN). Between our thin slabs of one compound, the distance of the substrate's own lines from each other varies by up to about 0.4 eV (0.7 in SrTiO₃). No shift of a surface species from a free molecule was checked against measurements, and such a one also has the error of the face's vacuum level. The lines are for this coverage, and include the field of the species in the other cells. In three PBEsol tests outside metals, a quarter of the coverage moved a line by 0.14 to 0.37 eV, or 14 to 27% of the species' change to the vacuum level. A line also depends on its structure: bonds 0.02 Å shorter moved one molecule's Hf 4f by 0.22 eV.", "substrate": {"about": "Its own lines are of a hole on one atom near the clean slab's middle, which is only 4 Å under its outermost atoms, moved by their initial-state shifts to the mean of that element's atoms there.", "binding_energy_eV": {"Si 2p3/2": {"r²SCAN": 108.64, "HSE06": 108.69, "PBEsol": 108.4}, "O 1s": {"r²SCAN": 537.97, "HSE06": 537.95, "PBEsol": 537.94}}, "electronic_permittivity_in_the_slab's_middle_in_r²SCAN": 2.2, "change_of_the_vacuum_level_from_the_clean_face's_in_r²SCAN_eV": -0.49}, "lines": [{"line": "Si 2p3/2", "atom": "Si1", "which_is": "Si in C4H11NSi, bonded to H and N, and to O of the surface", "atoms_like_it_with_itself": 1, "bond_lengths_ang": {"H": [1.5], "N": [1.75], "surface O": [1.64]}, "height_over_the_clean_face's_outermost_heavy_atom_ang": 1.5, "binding_energy_eV": {"r²SCAN": 107.06, "HSE06": 107.16, "PBEsol": 106.97}, "shifts": [{"from": "the substrate's own line", "eV": {"r²SCAN": -1.58, "HSE06": -1.53, "PBEsol": -1.43}, "initial-state_part_in_r²SCAN_eV": -1.0, "final-state_part_in_r²SCAN_eV": -0.58}, {"from": "free SiH2(NEt2)2's Si bonded to 2 H and 2 N", "eV": {"r²SCAN": 0.94, "HSE06": 1.0, "PBEsol": 0.91}, "initial-state_part_in_r²SCAN_eV": 1.67, "final-state_part_in_r²SCAN_eV": -0.73}], "in_r²SCAN": {"bader_charge_without_and_with_the_hole_e": [2.18, 2.0], "species'_gain_of_bader_electrons_with_the_hole": 0.27, "moment_without_and_with_the_hole_muB": [0.26, 0.22], "correction_for_the_hole's_images_already_included_eV": 2.23}}, {"line": "N 1s", "atom": "N2", "which_is": "N in C4H11NSi, bonded to 2 C and Si", "atoms_like_it_with_itself": 1, "bond_lengths_ang": {"C": [1.48, 1.48], "Si": [1.75]}, "hydrogen_bonds": ["accepted from O, 1.72 Å from the H"], "height_over_the_clean_face's_outermost_heavy_atom_ang": 1.8, "binding_energy_eV": {"r²SCAN": 404.34, "HSE06": 404.4, "PBEsol": 404.51}, "shifts": [{"from": "free SiH2(NEt2)2's N bonded to 2 C and Si", "eV": {"r²SCAN": 0.8, "HSE06": 0.83, "PBEsol": 0.81}, "initial-state_part_in_r²SCAN_eV": 1.59, "final-state_part_in_r²SCAN_eV": -0.79}], "in_r²SCAN": {"bader_charge_without_and_with_the_hole_e": [-1.52, -1.33], "species'_gain_of_bader_electrons_with_the_hole": 0.14, "correction_for_the_hole's_images_already_included_eV": 2.26}}, {"line": "C 1s", "atom": "C3", "which_is": "C in C4H11NSi, bonded to 2 H, N and C", "atoms_like_it_with_itself": 2, "bond_lengths_ang": {"H": [1.09, 1.1], "N": [1.48], "C": [1.52]}, "height_over_the_clean_face's_outermost_heavy_atom_ang": 1.8, "binding_energy_eV": {"r²SCAN": 291.18, "HSE06": 291.22, "PBEsol": 291.18}, "shifts": [{"from": "free SiH2(NEt2)2's C bonded to 2 H, N and C", "eV": {"r²SCAN": 0.02, "HSE06": 0.02, "PBEsol": 0.0}, "initial-state_part_in_r²SCAN_eV": 0.65, "final-state_part_in_r²SCAN_eV": -0.63}], "in_r²SCAN": {"bader_charge_without_and_with_the_hole_e": [0.29, -0.76], "species'_gain_of_bader_electrons_with_the_hole": 0.08, "range_of_the_like_atoms'_initial-state_shifts_from_this_one_eV": [0.0, 0.34], "correction_for_the_hole's_images_already_included_eV": 2.26}}, {"line": "C 1s", "atom": "C4", "which_is": "C in C4H11NSi, bonded to 3 H and C", "atoms_like_it_with_itself": 2, "bond_lengths_ang": {"H": [1.09, 1.09, 1.09], "C": [1.52]}, "height_over_the_clean_face's_outermost_heavy_atom_ang": 1.7, "binding_energy_eV": {"r²SCAN": 290.33, "HSE06": 290.34, "PBEsol": 290.32}, "shifts": [{"from": "free SiH2(NEt2)2's C bonded to 3 H and C", "eV": {"r²SCAN": 0.13, "HSE06": 0.13, "PBEsol": 0.09}, "initial-state_part_in_r²SCAN_eV": 0.67, "final-state_part_in_r²SCAN_eV": -0.54}], "in_r²SCAN": {"bader_charge_without_and_with_the_hole_e": [0.0, -1.09], "species'_gain_of_bader_electrons_with_the_hole": 0.06, "range_of_the_like_atoms'_initial-state_shifts_from_this_one_eV": [0.0, 0.24], "correction_for_the_hole's_images_already_included_eV": 2.25}}, {"line": "O 1s", "atom": "O5", "which_is": "surface O bonded to Si, and to Si of the species", "atoms_like_it_with_itself": 1, "bond_lengths_ang": {"Si": [1.62], "species Si": [1.64]}, "height_over_the_clean_face's_outermost_heavy_atom_ang": 0.1, "binding_energy_eV": {"r²SCAN": 537.79, "HSE06": 537.75, "PBEsol": 537.79}, "shifts": [{"from": "the substrate's own line", "eV": {"r²SCAN": -0.18, "HSE06": -0.2, "PBEsol": -0.15}, "initial-state_part_in_r²SCAN_eV": 0.04, "final-state_part_in_r²SCAN_eV": -0.22}], "in_r²SCAN": {"bader_charge_without_and_with_the_hole_e": [-1.63, -0.92], "correction_for_the_hole's_images_already_included_eV": 2.12}}], "agreement_of_the_functionals": {"shifts_whose_sign_they_agree_on": 4, "shifts_whose_sign_they_disagree_on": 0, "other_shifts_within_0.1_eV_of_zero_in_one_or_more": 2, "their_mean_span": "0.06 eV, or 10% of the shifts' mean size"}, "clean_face's_top_atoms'_binding_energies_in_r²SCAN_eV": ["O bonded to H and Si, 0.3 Å deep: 538.52", "Si bonded to 4 O, 1.4 Å deep: 108.74", "O bonded to 2 Si, 1.3 Å deep: 538.13", "Si bonded to 4 O, 1.8 Å deep: 108.64", "O bonded to 2 Si, 1.9 Å deep: 538.04", "Si bonded to 4 O, 2.3 Å deep: 108.73", "O bonded to 2 Si, 2.9 Å deep: 537.98", "Si bonded to 4 O, 2.9 Å deep: 108.63"], "structure": {"about": "In Å, with z along the outward normal. The atoms with lines are numbered, and the rest of the species and the slab's nearest atoms follow.", "cell_ang": [[12.857, 0.0, 0.0], [-2.052, 12.692, 0.0], [0.0, 0.0, 24.0]], "atoms": ["Si1 0.00 0.00 0.00", "N2 -1.33 -1.10 0.29", "C3 -1.03 -2.55 0.28", "C4 -2.26 -3.42 0.18", "O5 0.70 -0.41 -1.42", "H -0.63 1.35 -0.11", "C -2.30 -0.66 1.32", "C -1.89 -0.99 2.75", "H -2.90 -3.13 -0.67", "H -2.87 -3.40 1.08", "H -1.95 -4.46 0.01", "H -0.46 -2.82 1.18", "H -0.38 -2.73 -0.57", "H -2.43 0.42 1.21", "H -3.27 -1.11 1.09", "H -1.82 -2.07 2.91", "H -0.93 -0.55 2.99", "H -2.64 -0.60 3.44", "Si 0.92 0.24 -2.89", "H -2.26 -0.86 -1.14", "O 1.06 -4.05 -1.76", "O -0.42 1.06 -3.27", "O 2.18 1.26 -2.83", "O 1.14 -0.92 -3.99", "H -2.93 1.61 -1.50", "O -2.86 -0.59 -1.89", "O -2.10 -2.79 -3.29", "H 1.97 -3.88 -1.48", "O -3.26 -5.15 -2.82", "Si -2.94 -1.40 -3.29", "O -3.17 2.55 -1.53", "Si -2.20 -4.34 -3.74", "Si 0.83 -4.62 -3.25"]}, "run_times": ["the ground state of a slab in VASP, in PBEsol and then r²SCAN and then HSE06, with its answer to a field (128 atoms): 2,825 s on 16 vCPUs (AMD EPYC).", "a core hole of a slab in VASP, in PBEsol and then r²SCAN and then HSE06, 5 runs (128 atoms): 1,392 to 2,137 s each on 16 vCPUs (AMD EPYC, Intel Xeon)."]}